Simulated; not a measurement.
{"formula": "YAgO2", "space_group": "Pnma", "property": "effective masses", "method": {"name": "r²SCAN without spin–orbit coupling or phonons, as the bare bands' conductivity masses, averaged over each edge's carriers at 300 K", "program": "The DFT code and BoltzTraP2 26.3.1", "known_error": "In our tests against HSE06 with spin–orbit coupling, r²SCAN's mean masses were 8% off for the electrons of 12 semiconductors and 13% off for the holes of nine, which were mostly too light."}, "notes": ["A carrier's mass is the harmonic mean over directions.", "The distance to the next band is the least at one k-point, among the states within 0.1 eV of the edge.", "The remaining notes are on the crystal's structure and ground state.", "r²SCAN puts Cu's and Ag's filled d levels too high, so such a compound's gap is typically 0.8 to 1.5 eV too narrow, and can close."], "caution": "The crystal's structure or ground state is in some doubt; see the notes after the results.", "values": {"electron_mass_mₑ": 0.91, "electron_masses_by_direction_mₑ": {"along c": 0.68, "along a": 1.1, "along b": 1.1}, "electron_density_of_states_mass_mₑ": 0.9, "effective_density_of_conduction_states_at_300_K_per_cm3": 2.2e+19, "conduction_bottom_at": "Γ", "distance_to_the_next_conduction_band_eV": 0.36, "hole_mass_mₑ": 1.3, "hole_masses_by_direction_mₑ": {"along a": 0.77, "along c": 1.2, "along b": 6.8}, "hole_density_of_states_mass_mₑ": 2.3, "effective_density_of_valence_states_at_300_K_per_cm3": 8.9e+19, "valence_top_at": "Γ", "distance_to_the_next_valence_band_eV": 0.46}, "structure": {"cell": {"a": 11.474, "b": 3.489, "c": 5.882}, "sites": [["Ag", "4c", 0.096, 0.25, 0.0034], ["Y", "4c", 0.3615, 0.25, 0.0006], ["O", "4c", 0.0437, 0.25, 0.6627], ["O", "4c", 0.214, 0.25, 0.2825]], "relaxed_in": "r²SCAN", "starting_structure": "a calculated one from the Open Quantum Materials Database"}, "ground_state": {"method": "r²SCAN", "program": "dft", "energy_above_hull_meV_per_atom": 57, "magnetic_order": "none"}, "notes_on_the_results": {"notes": ["The remaining notes are on the crystal's structure and ground state.", "The crystal's relaxation began in space group P2_12_12_1 with 16 atoms in the primitive cell, and ended within 0.03 Å of the higher symmetry of space group Pnma.", "The crystal lies 57 meV per atom above another structure of this formula, one from the Materials Project in space group P6_3/mmc."]}, "run_times": {"this_property": ["r²SCAN single point with band energies, 2 runs (16 atoms, 48 k-points): 14 s (bands at 1 k-point) and 32 s (bands at 50 k-points) on 4 vCPUs (Intel Xeon).", "r²SCAN single point with band energies, 5 runs (16 atoms, 48 k-points): from 9 s (bands at 116 k-points) to 20 s (bands at 247 k-points) on 16 vCPUs (AMD EPYC), summing to 79 s.", "BoltzTraP2, band interpolation and Boltzmann transport (16 atoms, 4 bands, 557 irreducible k-points): 25 s on 4 vCPUs (AMD EPYC).", "Together these used 26 vCPU-minutes."]}}